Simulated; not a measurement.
{"formula": "KAlPo2", "space_group": "I4/mcm", "property": "refractive index and optical absorption", "method": {"name": "r²SCAN+rVV10 by independent particles, moved to HSE06's gap, without excitons, local fields, phonons or spin–orbit coupling", "program": "dft", "known_error": "In our tests on 54 crystals with direct gaps over 1.2 eV, it missed the refractive index measured below the gap by 3% on average, while Abbe numbers were about a quarter too high, and absorption near the edge was often only half the measured."}, "notes": ["If p, d or f levels of Po form a band edge, spin–orbit coupling mixes them, which can brighten a weak or forbidden transition, though not one that parity forbids.", "The onsets share the error of HSE06's gap. We have no test against measurement on compounds of Po or At, and in our tests on 56 of Tl, Pb or Bi, HSE06 without spin–orbit coupling missed the measured gap by 0.5 eV on average, and was usually too wide.", "Coordinates of k are in the reciprocal axes of the conventional cell.", "The remaining notes are on the crystal's structure and ground state.", "Nearly all the compounds of Po from which the hull is built are copies of like elements' compounds, so a missing competing phase is likelier than usual.", "Without spin–orbit coupling, the gap in r²SCAN+rVV10 of a compound of Pb, Bi or Po can be far wider than the real one, as it is in PbTe and Bi₂Te₃.", "With spin–orbit coupling a gap in r²SCAN+rVV10 is usually too narrow, so it needn't be nearer the real one than the gap without."], "caution": "Some of these results are doubtful; see the notes after them.", "values": {"refractive_index_at_long_wavelengths": 2.7, "electronic_permittivity": 7.29, "refractive_index_at_589_nm": 3.05, "refractive_index_at_589_nm_by_polarisation": {"across c": 2.93, "along c": 3.29}, "birefringence_at_long_wavelengths": 0.27, "birefringence_at_589_nm": 0.365, "abbe_number": null, "onset_of_direct_absorption_at_1_per_μm_eV": 2.49, "onset_above_band_gap_eV": 0.61, "onset_of_direct_absorption_at_10_per_μm_eV": 2.84, "direct_absorption_at_589_nm_per_μm": 0, "efficiency_of_an_ideal_solar_cell_0.5_μm_thick_by_direct_absorption_percent": 9.2}, "structure": {"cell": {"a": 8.757, "c": 7.111}, "sites": [["K", "4a", 0, 0, 0.25], ["Al", "4b", 0, 0.5, 0.25], ["Po", "8h", 0.1693, 0.6693, 0]], "relaxed_in": "r²SCAN+rVV10", "starting_structure": "a guess, made by putting other elements into another crystal's structure, with its cell estimated from like compounds, by learned potentials and a fit to DFT's volumes"}, "ground_state": {"method": "r²SCAN+rVV10", "program": "dft", "energy_above_hull_meV_per_atom": 0, "magnetic_order": "none"}, "notes_on_the_results": {"notes": ["Every transition is moved up by 0.29 eV, which makes the least direct gap 2.02 eV, as in HSE06. The band gap in HSE06 is 1.89 eV, and without phonons nothing is absorbed between the two.", "The transition across r²SCAN+rVV10's least direct gap, at the zone-boundary point k = (1, 0, 0), is forbidden or nearly so: its Kane energy 2|p|²/m is under 0.01 eV. The first transition at that point whose mean Kane energy is 1 eV or more lies 1.35 eV higher.", "Direct absorption that is under 1 per μm, but can still matter in a thick piece, begins at the least direct gap of 2.02 eV.", "The polarisations' onsets lie close together: their spread, from where one reaches 1 per μm to where all do, is 0.01 eV.", "Up to 9 eV, the mean ε₂, smoothed by 0.1 eV, has peaks of 9.9 at 3.8 eV and 11 at 5.3 eV.", "The mean index rises by 0.4725 from 656 to 486 nm, for an Abbe number of 4.3, which doesn't count, since the crystal absorbs at or near those wavelengths.", "Sunlight (AM1.5G) offers 17.3 mA/cm² above the band gap of 1.89 eV, of which a film 500 nm thick on a mirror, with no reflection at its front, absorbs 6.4 by direct transitions. With only the radiative loss of a perfect absorber with that gap, a film's efficiency would be 9.2%.", "Spin–orbit coupling, which is left out, narrows the least direct gap by 0.50 eV, and may move the onsets by as much. A solar cell's efficiency could be far from this one."]}, "run_times": {"this_property": ["HSE06 single point with band energies (8 atoms, 45 k-points, bands at 5 k-points): 49 s on 16 vCPUs (Intel Xeon).", "r²SCAN+rVV10 single point with independent-particle optics, 2 runs (8 atoms, 4×4×4 k-mesh): 41 s (1 k-point for the optics, 17 empty bands) and 4.9 min (48 empty bands, k·p interpolation between the k-points) on 4 vCPUs (Intel Xeon).", "Together these used 36 vCPU-minutes."]}}